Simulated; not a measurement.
{"title": "On bare CaO(100), CCl₄ hands one Cl to one Ca atom, while the rest of it bonds to an O atom", "sort": "barrier of a ligand's transfer to an oxide", "process": "A model of a step in thermal atomic layer etching. Materials and reagents are varied systematically, so this pair needn't be a known or workable etch.", "equation": "O* + CCl₄ → O–CCl₃* + Cl*", "notation": "A star marks what is bound to the surface. Each gas is the one written molecule, though some would condense or form dimers, as those of Al and Ga do strongly.", "surface": "bare CaO(100). The reacting atom is one of the top Ca atoms, chosen for its low coordination. It starts with 5 O as neighbours. Only paths that hand the ligand to that atom were searched.", "series": [{"series": "On oxides, CCl₄ hands one Cl to a metal atom, while the rest of it bonds to an O atom", "what_changes": "the surface", "here": "bare CaO(100)"}, {"series": "On the (100) face of a rock-salt oxide, CCl₄ hands one Cl to a metal atom, while the rest of it bonds to an O atom", "what_changes": "the compound", "here": "CaO"}, {"series": "On bare CaO(100), a reagent hands one Cl to one Ca atom, while the rest of it bonds to an O atom", "what_changes": "the reagent", "here": "CCl₄"}, {"series": "On bare CaO(100), a compound of C hands one Cl to one Ca atom, while the rest of it bonds to an O atom", "what_changes": "the ligands that stay", "here": "CCl₄"}], "method": {"slab": "The slab was cut from the crystal, at r²SCAN+rVV10's lattice, as a stoichiometric and nonpolar one whose ending the learned potential PET-MAD chose. Both its sides were relaxed in r²SCAN+rVV10 before its lowest atoms were held. For this record DFT relaxed all but the 24 held atoms of the slab's 96 (Ca₄₈O₄₈), in a periodic cell of 12.19 by 12.19 Å at 67° (1.37 nm²) that is 22.5 Å high.", "dft": "Plane-wave PAW DFT, with a cutoff of 540 eV (around which the plane waves fade out), the Γ point alone, Gaussian smearing of 0.02 eV and a dipole correction. Each gas is one molecule in a box, at the same cutoff. Structures were converged on r²SCAN+rVV10's own forces, to 0.03 eV/Å unless a doubt says otherwise, by our optimiser, in which a learned potential only chooses the next point. Each energy is then a single point with a search for lower electronic states, magnetic ones included. The values in HSE06-D3(BJ), rev-vdW-DF2, RPBE and ωB97M-V are such single points on r²SCAN+rVV10's structures, and not those methods' own minima or saddles. RPBE has no dispersion term, so can put a state that dispersion binds, as it does a large adsorbed molecule, far too high.", "search": "Paths were searched with the potential PET-MAD (PET-MAD-S 1.6, learned from r²SCAN without spin), with D3(BJ) added. From 32 choices of reacting atoms it relaxed 240 poses with the bonds half made, tried to climb from 0 of them to saddles, and drove the bonds from 78 other starts, and found 0 paths. The choices were of these sorts: C goes to a bridging O of the same Ca atom; C goes to a bridging O that isn't bonded to that Ca atom. A path, or another reaction altogether, may exist.", "zero_point_terms": "They are harmonic, from the vibrations of 15 atoms at and around the reacting bonds, with all the others held."}, "known_errors": ["This sort of step hasn't been checked against measurements on surfaces.", "A search with twice the effort and another seed led DFT to a highest saddle or a product over 0.1 eV lower in 8 of 28 repeated cases (by up to 1.19 eV), and to another sort of outcome in 3. On bare oxides alone, it found a lower one in 4 of 7. A finer k-mesh changed 14 cases' energies by 0.003 eV on average (0.4% of their mean size), and by at most 0.01.", "Molecules and crystals passed our check of the changes between like cases, against measured or tabulated enthalpies, which include the vibrations that these energies lack. r²SCAN+rVV10's mean errors, with their shares of the enthalpies' mean size, were 0.17 eV (5%) for 19 sublimations of halides, 0.10 eV (9%) for 13 gaseous dimers and adducts, 0.31 eV (33%) for 9 gas reactions that each exchange two to four F for Cl (half of it from InF₃ alone) and 0.33 eV (35%) for 4 reactions that form gaseous acetylacetonates. In the first two groups its values mostly lie above the enthalpies. On r²SCAN+rVV10's structures the four shares were 4, 8, 50 and 52% in HSE06-D3(BJ); 11, 10, 39 and 46% in rev-vdW-DF2; 43, 42, 41 and 53% in RPBE; 4, 5, 35 and 24% in ωB97M-V.", "Energies are electronic ones, extrapolated to no smearing, with no zero-point, thermal or entropy terms and no spin–orbit coupling. They hold for this slab and coverage, and the slab's size wasn't varied for this case.", "Products in which the halogen has also taken the site of one of the surface's O weren't sought, so the series leave out the few that turned up. "], "reacting_bonds": {"where_the_product's_search_began": "C goes to a bridging O of the same Ca atom", "bonds_to_form": ["Cl98–Ca41", "C97–O77"], "bonds_to_break": ["C97–Cl98"], "bonds_free_to_break_or_stay": ["O77–Ca41"]}, "outcome": "No path for this step was found, so the barrier is unknown. The search ended thus: “The search with the potential found no path.” The product is the lowest that a separate search with the potential found, relaxed by DFT.", "values": [{"quantity": "barrier", "definition": "No path was found.", "eV": null}, {"quantity": "reaction energy", "definition": "The energy of the surface after the step less that of the reactants apart. It's negative where the step releases energy.", "eV": {"r²SCAN+rVV10": -2.93, "HSE06-D3(BJ)": -3.15, "rev-vdW-DF2": -2.59, "RPBE": -1.93, "ωB97M-V": -2.76}, "agreement": "The slab's 4 methods with dispersion agree on the sign, and span 0.56 eV, or 19% of r²SCAN+rVV10's value. RPBE, without dispersion, has the same sign as r²SCAN+rVV10.", "zero_point_term_to_add_eV": {"r²SCAN+rVV10": 0.04}}], "states": {"about": "All of these are r²SCAN+rVV10's, unless a key names another method. An atom's number is its place in the cell, and a bonded neighbour is any atom within about 1.3 times the sum of the covalent radii, which at a saddle can be a mere contact. Energies count from the surface before the step, with any arriving gas far away. Stiff vibrations are the harmonic ones above 1300 cm⁻¹, of the atoms around the reacting bonds alone. A slab's gap and edges are those of the whole thin slab at its k-points, surface states and underside included, so they aren't the material's own. Where a molecule has no bound empty level, its LUMO is a state of its box. The dipole is the whole cell's, and is positive where its positive end is on top.", "in_order": [{"state": "the surface before the step", "is": "a minimum", "lengths_Å": {"O77–Ca41": 2.39}, "bonded_neighbours_Å": {"Ca41": "O55 2.35, O77 2.39, O81 2.39, O76 2.39, O79 2.39", "O77": "Ca20 2.34, Ca41 2.39, Ca40 2.39, Ca39 2.39, Ca44 2.39"}, "bader_charges_e": {"Ca41": 1.54, "O77": -1.54}, "gap_eV": {"r²SCAN+rVV10": 3.33, "HSE06-D3(BJ)": 4.01}, "band_edges_from_the_vacuum_eV": {"r²SCAN+rVV10": {"highest_filled": -4.25, "lowest_empty": -0.92}, "HSE06-D3(BJ)": {"highest_filled": -4.85, "lowest_empty": -0.83}}, "dipole_e_Å": 0.01}, {"state": "the arriving gas", "is": "a molecule of CCl₄", "lengths_Å": {"C97–Cl98": 1.77}, "bonded_neighbours_Å": {"C97": "Cl101 1.77, Cl100 1.77, Cl99 1.77, Cl98 1.77", "Cl98": "C97 1.77"}, "bader_charges_e": {"C97": 0.54, "Cl98": -0.13}, "homo_lumo_gap_eV": {"r²SCAN+rVV10": 5.31, "HSE06-D3(BJ)": 6.55}}, {"state": "the surface after the step", "is": "a minimum", "energy_eV": -2.93, "lengths_Å": {"Cl98–Ca41": 2.84, "C97–O77": 1.27, "C97–Cl98": 4.35, "O77–Ca41": 2.86}, "stiff_vibrations_per_cm": [1314], "bonded_neighbours_Å": {"Ca41": "O79 2.23, O81 2.39, O76 2.47, O55 2.70, O77 2.86, Cl98 2.84, Cl100 3.35", "O77": "C97 1.27, Ca39 2.56, Ca44 2.63, Ca40 2.70, Ca41 2.86", "C97": "O77 1.27, Cl101 1.83, Cl100 1.85, Cl99 1.87", "Cl98": "Ca46 2.76, Ca41 2.84"}, "bader_charges_e": {"Ca41": 1.56, "O77": -1.34, "C97": 1.21, "Cl98": -0.85, "sum over the atoms from the gas": -0.41}, "gap_eV": {"r²SCAN+rVV10": 2.39, "HSE06-D3(BJ)": 3.53}, "band_edges_from_the_vacuum_eV": {"r²SCAN+rVV10": {"highest_filled": -5.57, "lowest_empty": -3.18}, "HSE06-D3(BJ)": {"highest_filled": -6.18, "lowest_empty": -2.65}}, "dipole_e_Å": -1.0, "other_bonds_since_the_reactants": "Ca39–Cl99, Ca40–Cl100, Ca41–Cl100, Ca44–Cl101 and Ca46–Cl98 formed, and Ca20–O77 parted"}]}, "structures": {"about": "Positions in Å of the reacting groups and the atoms that hold them, with the vacuum along +z. The minima and saddles are r²SCAN+rVV10's. The slab is periodic in its plane, so two bonded atoms may be printed a cell apart.", "the surface before the step": "Ca20 8.91 7.97 10.75; Ca39 9.37 10.31 13.12; Ca40 11.25 7.50 13.12; Ca41 8.44 5.63 13.12; Ca44 6.56 8.44 13.12; Ca46 5.62 3.75 13.12; O55 8.44 5.63 10.77; O76 10.78 5.16 13.09; O77 8.91 7.97 13.09; O79 7.97 3.28 13.09; O81 6.09 6.09 13.09", "the surface after the step": "Ca20 8.89 7.95 10.64; Ca39 9.41 10.50 13.15; Ca40 11.40 7.45 13.20; Ca41 8.32 5.35 13.45; Ca44 6.39 8.47 13.16; Ca46 5.62 3.75 13.30; O55 8.44 5.67 10.78; O76 10.75 5.17 13.11; O77 8.89 8.11 13.92; O79 8.03 3.20 12.95; O81 6.10 6.16 13.02; C97 8.88 8.16 15.19; Cl98 6.91 4.31 15.68; Cl99 9.50 9.77 15.92; Cl100 9.97 6.87 15.94; Cl101 7.22 7.92 15.94"}, "run_times": ["search for a molecule's low forms with the learned potential OrbMol-v2 (5 atoms): 11 s on 8 vCPUs (Intel Xeon).", "search for the step's paths with the learned potential PET-MAD and D3(BJ), 2 runs (101 atoms): 8,133 to 12,530 s each on 16 vCPUs (AMD EPYC, Intel Xeon).", "search for the lowest product with the learned potential PET-MAD and D3(BJ) (101 atoms): 366 s on 16 vCPUs (AMD EPYC).", "r²SCAN+rVV10 relaxation, with the learned potential PET-MAD choosing the steps, 2 runs (96 to 101 atoms): 28 to 36 s each on 16 vCPUs (AMD EPYC).", "r²SCAN+rVV10 single point, with a search for lower electronic states, 2 runs (96 to 101 atoms): 46 to 71 s each on 16 vCPUs (AMD EPYC, Intel Xeon 6975P-C).", "r²SCAN+rVV10 relaxation of a molecule in the DFT code, with the learned potential PET-MAD choosing the steps (5 atoms): 22 s on 8 vCPUs (AMD EPYC).", "r²SCAN+rVV10 single point of a molecule in the DFT code, with a search for lower electronic states (5 atoms): 18 s on 8 vCPUs (AMD EPYC).", "rev-vdW-DF2 single point of a molecule in the DFT code, with a search for lower electronic states (5 atoms): 24 s on 8 vCPUs (AMD EPYC).", "RPBE single point of a molecule in the DFT code, with a search for lower electronic states (5 atoms): 11 s on 8 vCPUs (AMD EPYC).", "HSE06-D3(BJ) single point of a molecule in the DFT code, with a search for lower electronic states (5 atoms): 26 s on 8 vCPUs (AMD EPYC).", "ωB97M-V single point of a molecule in the DFT code, with a search for lower electronic states (5 atoms): 57 s on 8 vCPUs (AMD EPYC).", "rev-vdW-DF2 single point, with a search for lower electronic states, 2 runs (96 to 101 atoms): 39 to 44 s each on 16 vCPUs (AMD EPYC).", "RPBE single point, with a search for lower electronic states, 2 runs (96 to 101 atoms): 36 to 153 s each on 16 vCPUs (Intel Xeon).", "HSE06-D3(BJ) single point, with a search for lower electronic states, 2 runs (96 to 101 atoms): 13 s each on one H100.", "ωB97M-V single point, with a search for lower electronic states, 2 runs (96 to 101 atoms): 20 to 23 s each on one H100.", "r²SCAN+rVV10 force constants by finite differences in the DFT code, 2 runs (96 to 101 atoms): 366 to 1,124 s each on 16 vCPUs (AMD EPYC, Intel Xeon).", "r²SCAN+rVV10 force constants by finite differences in the DFT code (5 atoms): 120 s on 8 vCPUs (AMD EPYC)."]}